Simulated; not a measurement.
{"formula": "YAlSe3", "space_group": "Cmc2_1", "property": "one free layer's structure and bands, and the energy to peel it off the crystal", "method": {"name": "r²SCAN+rVV10, with HSE06 for the gap that is marked so", "program": "dft", "known_error": "In our tests its exfoliation energies lay within the wide scatter of measurements for three crystals and 35% under the one measurement for a fourth, the gaps of 11 monolayers were on average a fifth narrower than tunnelling spectra give on a substrate (which itself narrows them), and the ionisation energies of three dichalcogenides were within 0.15 eV of the usual values on a substrate, so that with the narrow gaps their affinities came out 0.4 to 0.6 eV too large, while wide-gap BN's ionisation energy was 1.5 eV too small. Those tests were all without HSE06."}, "notes": ["The layer's values leave out spin–orbit coupling.", "The shortest contact between the crystal's layers is Se–Se.", "The layer was relaxed with about 14 Å of vacuum between its images, keeping its symmetry, and wasn't tested for distortions or unstable vibrations. Its cell is converged to about 0.3% by its stress, with any steps made between relaxations in fixed cells.", "The space group and the ground state are the bulk crystal's, as are the sizes of the errors in the later notes, though their warnings about the method hold for the layer too.", "The remaining notes are on the crystal's structure and ground state.", "The gap in r²SCAN+rVV10 is typically 20 to 30% too narrow, by our tests."], "caution": "Some of these results are doubtful; see the notes after them.", "values": {"exfoliation_energy_meV_per_Å2": 14.6, "exfoliation_energy_meV_per_atom": 39, "layer_band_gap_eV": 2.33, "layer_gap_is_direct": true, "layer_valence_top_at": "Γ", "layer_conduction_bottom_at": "Γ", "layer_band_gap_hse06_eV": 2.77, "layer_ionisation_energy_eV": 6.67, "layer_electron_affinity_eV": 4.35, "layer_magnetic_order": "none", "layer_thickness_between_outermost_nuclei_Å": 7.85, "layer_strain_when_freed_percent": {"least": -0.2, "greatest": 0.1}, "layer_spacing_in_the_crystal_Å": 10.39, "shortest_contact_between_layers_Å": 3.96}, "structure": {"free_layer": {"layer_group_in_its_standard_setting": "pm2_1n", "cell": {"a": 3.99, "b": 6.611, "gamma": 90.0}, "columns": ["element", "x", "y", "height_Å"], "atoms": [["Y", 0.5, 0.5355, -1.761], ["Y", 0.0, 0.0355, 1.761], ["Al", 0.0, 0.9645, -2.872], ["Al", 0.5, 0.4645, 2.872], ["Se", 0.5, 0.8242, -3.924], ["Se", 0.0, 0.3179, -3.05], ["Se", 0.0, 0.8045, -0.682], ["Se", 0.5, 0.3045, 0.682], ["Se", 0.5, 0.8179, 3.05], ["Se", 0.0, 0.3242, 3.924]], "relaxed_in": "r²SCAN+rVV10"}, "bulk_crystal": {"cell": {"a": 3.997, "b": 20.787, "c": 6.602}, "sites": [["Y", "4a", 0, 0.1655, 0], ["Al", "4a", 0, 0.3886, 0.0721], ["Se", "4a", 0, 0.061, 0.7125], ["Se", "4a", 0, 0.283, 0.231], ["Se", "4a", 0, 0.3963, 0.718]], "relaxed_in": "r²SCAN+rVV10", "starting_structure": "a calculated one from the Alexandria database"}}, "ground_state": {"method": "r²SCAN+rVV10", "program": "dft", "energy_above_hull_meV_per_atom": 24, "magnetic_order": "none"}, "notes_on_the_results": {"notes": ["Where the edges lie is less sure than the gap, since other valleys may come close.", "In HSE06, by the DFT code, at the same positions and without spin–orbit coupling, the layer's gap is 2.77 eV, direct or nearly so. The crystal's gap in HSE06 is 2.68 eV.", "The remaining notes are on the crystal's structure and ground state.", "The crystal's relaxation began in space group Cm with 10 atoms in the primitive cell, and ended within 0.03 Å of the higher symmetry of space group Cmc2_1."]}, "run_times": {"this_property": ["r²SCAN+rVV10 single point, 8 runs (10 atoms): from 14 s (72 k-points) to 21 s (24 k-points, cell with vacuum) on 4 vCPUs (AMD EPYC), summing to 2.3 min.", "r²SCAN+rVV10 relaxation in a fixed cell, 4 runs (10 atoms, 24 k-points, cell with vacuum): from 10 s (5 steps) to 13 s (6 steps) on 16 vCPUs (AMD EPYC), summing to 45 s.", "r²SCAN+rVV10 single point with band energies (10 atoms, 24 k-points, bands at 43 k-points, cell with vacuum): 14 s on 16 vCPUs (AMD EPYC).", "r²SCAN+rVV10 single point with band energies (10 atoms, 24 k-points, bands at 8 k-points, cell with vacuum): 20 s on 4 vCPUs (AMD EPYC).", "HSE06 single point with band energies (10 atoms, 18 k-points, bands at 3 k-points): 18 s on 32 vCPUs (AMD EPYC).", "HSE06 single point with band energies (10 atoms, 36 k-points, bands at 1 k-point): 19 s on 16 vCPUs (AMD EPYC).", "Together these used 41 vCPU-minutes."]}}